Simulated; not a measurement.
{"formula": "Cu2AgAl", "space_group": "Pmmn", "property": "optical response and colour of a metal", "method": {"name": "r²SCAN", "program": "dft", "known_error": "In our tests on 21 metals, its reflectance near 633 nm missed the measured one by 4 percentage points in the median, but by 19 to 28 in copper, TiN and AuAl₂, and in an earlier test by 38 in VN."}, "notes": ["The spectrum is that of independent particles, without local fields or spin–orbit coupling. The free electrons' damping isn't calculated, but taken as 0.1 eV. The transitions between bands are smeared by 0.1 eV, and their lifetimes, which would smooth peaks and dips, are left out.", "A reflectance is a flat surface's at normal incidence, and the colour is that of its mirror reflection in daylight. They and ε are means over polarisations. The film is free-standing and has that mean ε, and the sunlight is AM1.5G. The sphere is far smaller than the wavelength, and a value for a range is a mean over photon energy. The dip is the lowest clear local minimum from 390 to 750 nm, and its place is only rough.", "r²SCAN puts the filled d bands of Cu and Ag too high, so any transitions from them begin too low, in a true metal by some tenths of an eV.", "The lowest plasmon is taken as the first energy at which ε₁ rises through zero with an ε₂ under 2, or under 5 if that zero is sharp. The strongest peak of energy loss can lie far higher. Over 8 eV ε₁ often grazes zero, so the plasmon can be many eV wide, and another zero could have counted. Its energy hasn't been tested against measurement."], "values": {"unscreened_plasma_energy_of_free_electrons_eV": 7.85, "least_unscreened_plasma_energy_over_polarisations_eV": 7.3, "polarisation_of_plasmon_and_onset": "along a", "lowest_plasmon_eV": 13.35, "interband_onset_eV": null, "reflectance_percent": {"450 nm": 30, "550 nm": 74, "633 nm": 86, "650 nm": 87}, "permittivity_at_633_nm": {"ε1": -15, "ε2": 5.3}, "dip_in_reflectance": {"wavelength_nm": 450, "reflectance_percent": 30}, "interband_ε2": {"0.5 eV": 59, "0.75 eV": 27, "1 eV": 21, "1.25 eV": 14, "1.5 eV": 10, "2 eV": 4.3, "3 eV": 11, "5 eV": 4.7}, "plasmonic_quality_−ε1/ε2_at_633_nm": 2.8, "colour_CIELAB": {"L*": 88, "a*": 2, "b*": 38, "C*": 38}, "sunlight_absorbed_by_an_opaque_piece_percent": 22, "daylight_through_a_10_nm_film_percent": 54, "width_of_hyperbolic_range_eV": 0.0, "absorption_of_a_small_sphere_in_water_um2_per_um3": {"400 to 700 nm": 28, "700 to 1350 nm": 1.7}, "mean_interband_ε2_from_800_to_2500_nm": 22}, "structure": {"origin_choice": 2, "cell": {"a": 4.307, "b": 5.375, "c": 4.7}, "sites": [["Cu", "4e", 0.25, 0.0035, 0.1561], ["Ag", "2a", 0.25, 0.25, 0.6544], ["Al", "2b", 0.25, 0.75, 0.6912]], "relaxed_in": "r²SCAN", "starting_structure": "a calculated one from the Open Quantum Materials Database"}, "ground_state": {"method": "r²SCAN", "program": "dft", "energy_above_hull_meV_per_atom": 96, "magnetic_order": "none"}, "notes_on_the_results": {"notes": ["The free electrons' plasma energy is 7.85 eV (8.8 along a, 7.4 along b and 7.3 along c). The plasmon is given for light polarised along a, where the crystal conducts best. That polarisation's ε₁ first rises through zero at 2.56 eV, but with an ε₂ of 6.5 that is too damped to count as a plasmon. The lowest zero that is sharp, or has little loss, is the plasmon at 13.35 eV. By axis, the lowest plasmons are: none under 8 eV (a zero at 2.56 eV is too damped) along a, 2.73 eV along b and none under 8 eV (a zero at 2.67 eV is too damped) along c.", "Up to 8 eV, the mean ε₂ of the transitions between bands has a local peak of 13 at 3.3 eV. For light polarised along a, the ε₂ of the transitions between bands is already over 1 at 0.3 eV, the lowest energy that is looked at, so no onset is given. But it falls under 1 higher up. Counting only energies below 5 eV, it stays there longest from 1.75 eV, and that stretch ends at 2.18 eV. A clear window, in which it stays under 1 just above the plasmon, is looked for only where the plasmon lies under 5 eV.", "At 633 nm, by axis, ε is −13 + 1.8i along a, −16 + 5.7i along b and −15 + 8.5i along c. Depending on the polarisation, it reflects 93% along a, 86% along b and 80% along c, a contrast of 13 points.", "Between 0.5 and 5 eV, a small sphere of it in water absorbs with its most prominent peak at 2.52 eV, where its cross-section for each volume is 57 μm² per μm³ and ε is −4.1 + 3.5i for the polarisation that absorbs most. By 5 eV that cross-section has risen further, to 113. The sphere's plasmon needs ε₁ near −3.5 and a small ε₂.", "From 2.57 eV to 2.73 eV, ε₁ is negative for one polarisation and positive for another, and that is the widest of several such stretches. But to count as hyperbolic it has to be larger in size than ε₂ in both, and no such range is 0.05 eV wide. Within that stretch it comes nearest at 2.70 eV, where ε is 1.1 + 7.8i along a, −0.68 + 3.7i along b and 0.53 + 5.3i along c."]}, "run_times": {"this_property": ["r²SCAN single point with independent-particle optics (8 atoms, 560 k-points, 280-point k-mesh for the optics, 97 bands, k·p interpolation between the k-points): 92 s on 4 vCPUs (Intel Xeon)."]}}